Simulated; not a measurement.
{"formula": "Zr2CoZn", "space_group": "Amm2", "property": "Bader charges", "method": {"name": "r²SCAN, with Bader's analysis of the density", "program": "our DFT code", "known_error": "In our tests on over 100 crystals, our DFT code's and VASP's mean charges of an element differed by 0.01 e in the median, and by about 0.3 e at most, in perchlorates, where our DFT code's match a calculation with all the electrons."}, "notes": ["A Bader charge is not an oxidation state: in a salt it's usually smaller, and in an alloy it also counts how the atoms share the space.", "Our own script averages the atoms' charges, and gives any maximum of the density on a bond between two like atoms of a non-metal or metalloid to those atoms.", "Electrons between the atoms, as in an electride, count as an atom's unless the density has a maximum there.", "The remaining notes are on the crystal's structure and ground state.", "r²SCAN puts the magnetic metals Cr, Fe and Co too low in energy beside many of their compounds, so one that has been made can seem unstable, most of all where that element is among its competing phases.", "r²SCAN can give a metal moments that are too large, or that the real one lacks, and can choose the wrong order."], "values": {"mean_charges_e": {"Zr": 1.31, "Co": -1.39, "Zn": -1.24}, "mean_basin_volumes_Å3": {"Zr": 15.8, "Co": 19.7, "Zn": 19.3}}, "structure": {"cell": {"a": 4.173, "b": 3.308, "c": 10.246}, "sites": [["Zr", "2a", 0, 0, 0], ["Zr", "2b", 0.5, 0, 0.2906], ["Co", "2a", 0, 0, 0.7296], ["Zn", "2b", 0.5, 0, 0.5714]], "relaxed_in": "r²SCAN", "starting_structure": "a calculated one from the Alexandria database"}, "ground_state": {"method": "r²SCAN", "program": "our DFT code", "energy_above_hull_meV_per_atom": 101, "magnetic_order": "antiferromagnetic"}, "run_times": {"this_property": ["Our DFT code, r²SCAN single point with Bader charges (8 atoms, 1,536 k-points, spin-polarised): 83 s on 16 vCPUs (Intel Xeon)."]}}